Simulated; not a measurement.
{"formula": "Sr6IrBi2", "space_group": "P-62m", "property": "Mössbauer parameters", "of": {"nucleus": "193Ir"}, "method": {"name": "r²SCAN+rVV10", "program": "dft", "known_error": "These runs use the DFT code's usual PAW data, as the ground state did."}, "notes": ["The hyperfine field rests on the calculated magnetic order, leaves out its orbital and dipolar parts, which can be as large, and isn't given as a value. It has hardly been tested at this nucleus, and may be several times off.", "Spin–orbit coupling is left out, which can move the gradients at and beside Ir and Bi. In our tests it moved some heavy elements' by next to nothing, and Bi's in Bi₂Se₃ by over half.", "The gradients are those of the magnetic state, whose order, uneven filling of the orbitals or slight distortion can give a site a gradient or an asymmetry that the structure's symmetry forbids.", "The remaining notes are on the crystal's structure and ground state.", "r²SCAN+rVV10 can give a metal moments that are too large, or that the real one lacks, and can choose the wrong order."], "caution": "The crystal's structure or ground state is in some doubt; see the notes after the results.", "structure": {"cell": {"a": 8.756, "c": 4.783}, "sites": [["Sr", "3f", 0.3982, 0, 0], ["Sr", "3g", 0.7609, 0, 0.5], ["Ir", "1a", 0, 0, 0], ["Bi", "2d", "1/3", "2/3", 0.5]], "relaxed_in": "r²SCAN+rVV10", "starting_structure": "a calculated one from the Alexandria database"}, "values": {"sites": {"Ir": {"isomer_shift_mm_per_s": 1.35, "quadrupole_splitting_mm_per_s": -0.28, "Vzz_1e21_V_per_m2": -1.83, "asymmetry": 0, "Vzz_axis": "along c", "contact_hyperfine_field_T": null}}}, "ground_state": {"method": "r²SCAN+rVV10", "program": "dft", "energy_above_hull_meV_per_atom": 66, "magnetic_order": "antiferromagnetic"}, "notes_on_the_results": {"notes": ["The parameters are for atoms at rest. Velocities are for the γ ray of 73 keV. The splitting has the sign of eQVzz, for the ground level's tabulated quadrupole moment Q of +751 mb (Stone, IAEA, INDC(NDS)-0833, 2021).", "At Ir the calculation gives a contact hyperfine field of size 125.2 T.", "By Löwdin's projections in the DFT code, Ir's d orbitals hold 8.25 electrons, and dxy + dx²−y² − (dxz + dyz)/2 − dz² is −0.06, with z along the axis of Vzz. These counts move charge from anions to cations, so they compare only between sites with like neighbours, and to about 0.03 electron. A positive imbalance makes Vzz more positive, but uneven p orbitals, which aren't counted, often outweigh it.", "The isomer shift is against Ir metal, from the density at the nucleus by a straight line that is fitted to the measured shifts of 7 sites. So few sites make the known error itself unsure, and five of them are complex ions, which we calculated in salts of our own choice.", "The remaining notes are on the crystal's structure and ground state.", "The ground state leaves out spin–orbit coupling, which is strong on Ir, and can change or remove the moments, and with them the order and any gap."]}, "run_times": {"this_property": ["r²SCAN+rVV10 single point with electric field gradients (18 atoms, 448 k-points, spin-polarised): 2.7 min on 16 vCPUs (Intel Xeon).", "r²SCAN+rVV10 single point with electric field gradients on a coarser k-mesh as a check (18 atoms, 6×6×6 k-mesh, spin-polarised): 5.3 min on 4 vCPUs (Intel Xeon).", "r²SCAN+rVV10 single point, 2 runs (18 atoms, 6×6×6 k-mesh, spin-polarised): 2.3 to 2.9 min each on 16 vCPUs (Intel Xeon).", "Together these used 2.5 vCPU-hours."]}}